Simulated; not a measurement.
{"formula": "Ba2Cu3ScO6", "space_group": "P4/mmm", "property": "effective masses", "method": {"name": "r²SCAN without spin–orbit coupling or phonons, as the bare bands' conductivity masses, averaged over each edge's carriers at 300 K", "program": "The DFT code and BoltzTraP2 26.3.1", "known_error": "We have no test on magnets or on bands as narrow as its holes', whose masses depend strongly on the functional, and whose real carriers often hop as small polarons."}, "notes": ["A carrier's mass is the harmonic mean over directions.", "The distance to the next band is the least at one k-point, among the states within 0.1 eV of the edge.", "The moments are held in their order, which a real crystal may have lost at 300 K. Another order, even of nearly the same energy, can halve or double a heavy mass.", "Values are capped at 50 mₑ. A heavier mass is only rough, and the interpolation's noise can make it far too light.", "The remaining notes are on the crystal's structure and ground state.", "r²SCAN binds monovalent Cu in oxides too weakly against divalent Cu and the metal, by about 0.1 eV for each Cu atom in our test against measurement. So it makes Cu₂O unstable against CuO and Cu, though the real one is stable.", "r²SCAN can choose the wrong magnetic order, or give one to a crystal that really has none."], "caution": "Some of these results are doubtful; see the notes after them.", "structure": {"cell": {"a": 3.785, "c": 11.888}, "sites": [["Ba", "2g", 0, 0, 0.1979], ["Cu", "1c", 0.5, 0.5, 0], ["Cu", "2h", 0.5, 0.5, 0.3758], ["Sc", "1b", 0, 0, 0.5], ["O", "2h", 0.5, 0.5, 0.1513], ["O", "4i", 0, 0.5, 0.3886]], "relaxed_in": "r²SCAN", "starting_structure": "a calculated one from the Alexandria database"}, "values": {"electron_mass_mₑ": 1.1, "electron_masses_by_direction_mₑ": {"in the ab plane": 0.71, "along c": 36}, "electron_density_of_states_mass_mₑ": 2.6, "effective_density_of_conduction_states_at_300_K_per_cm3": 1e+20, "distance_to_the_next_conduction_band_of_its_spin_eV": 0.0, "hole_mass_mₑ": 3.2, "hole_masses_by_direction_mₑ": {"in the ab plane": 2.2, "along c": "over 50"}, "hole_density_of_states_mass_mₑ": 8.8, "effective_density_of_valence_states_at_300_K_per_cm3": 6.6e+20, "distance_to_the_next_valence_band_of_its_spin_eV": 0.0}, "ground_state": {"method": "r²SCAN", "program": "dft", "energy_above_hull_meV_per_atom": 58, "magnetic_order": "antiferromagnetic"}, "notes_on_the_results": {"notes": ["Two bands of one spin meet at the conduction bottom, to within 5 meV.", "Holes: 2.17 mₑ in the ab plane and 310 along c, with a harmonic mean of 3.24. Their density-of-states mass, with all bands and valleys, is 8.81 mₑ. Two bands of one spin meet at the edge, to within 5 meV.", "The gap of these bands, 0.32 eV, is well under HSE06's, 2.50, but HSE06 can overstate the gaps of such compounds, so either may be the nearer.", "The magnetic cell is twice as large as the crystal's primitive cell. That folds the bands, so the next band can be the same one, brought from another wavevector.", "The remaining notes are on the crystal's structure and ground state.", "Without a U, the gap in r²SCAN of a compound with moments on an open d shell can be several times too narrow."]}, "run_times": {"this_property": ["r²SCAN single point with band energies, 7 runs (24 atoms, 128 k-points, spin-polarised): from 12 s (bands at 2 k-points) to 2.1 min (bands at 320 k-points) on 16 vCPUs, summing to 6.8 min.", "BoltzTraP2, band interpolation and Boltzmann transport (24 atoms, 16 bands, 494 irreducible k-points): 19 s on 4 vCPUs (AMD EPYC).", "Together these used 1.8 vCPU-hours."]}}